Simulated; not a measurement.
{"formula": "AgVF6", "space_group": "C2/m", "property": "Seebeck coefficient against doping and temperature", "of": {"carriers": "electrons"}, "method": {"name": "Boltzmann equation at a constant relaxation time, on HSE06's bands with spin–orbit coupling, as our own script fitted them to its levels and r²SCAN's", "program": "The DFT code and BoltzTraP2 26.3.1", "known_error": "In our only tests with gaps over 1 eV in r²SCAN, on three oxides and TiCoSb, whose gaps reach 2.2 eV, it fell short of all 14 measured coefficients, typically by a third."}, "notes": ["BoltzTraP2 interpolated the bands from 231 k-points that symmetry leaves distinct, and misses further points near the edges by about 1 meV.", "Each mass is that of one parabolic band with as many electrons and the same conductivity or Seebeck coefficient.", "The values without an axis are for grains of all orientations side by side. In so low a symmetry the axes are the conductivity's principal ones, which are found anew at each doping and temperature.", "While one sign of carrier conducts, the coefficient depends on how the relaxation time changes with energy, and not on its length. The second set of values has scattering in proportion to the density of states, which in doped crystals missed measurements by more, nearly always falling short, and sometimes had the wrong sign.", "Doping only moves the Fermi level in the static crystal's bands, which is crude at 10²¹ per cm³. Phonon drag and polarons are left out, and whether the crystal can be so doped or so heated isn't calculated.", "The remaining notes are on the crystal's structure and ground state.", "r²SCAN puts Cu's and Ag's filled d levels too high, so such a compound's gap is typically 1 to 2 eV too narrow, and can close."], "caution": "Some of these results are doubtful; see the notes after them.", "values": {"net_doping_per_cm3": [1e+18, 1e+19, 1e+20, 1e+21], "seebeck_coefficient_microvolt_per_K": {"300 K": [-761, -563, -366, -175], "600 K": [-839, -640, -442, -245], "900 K": [-875, -677, -478, -280]}, "seebeck_coefficient_with_scattering_by_density_of_states_microvolt_per_K": {"300 K": [-681, -483, -288, -114], "600 K": [-788, -589, -391, -195], "900 K": [-836, -638, -440, -241]}, "seebeck_coefficient_by_axis_microvolt_per_K": {"best conducting": {"300 K": [-761, -562, -365, -172], "600 K": [-833, -635, -436, -239], "900 K": [-870, -671, -473, -274]}, "second": {"300 K": [-754, -556, -358, -167], "600 K": [-833, -634, -436, -238], "900 K": [-870, -672, -473, -275]}, "third": {"300 K": [-818, -620, -426, -248], "600 K": [-892, -694, -496, -298], "900 K": [-913, -715, -516, -317]}}, "conductivity_over_relaxation_time_1e18_per_ohm_m_s": {"300 K": [0.0034, 0.034, 0.34, 3.0], "600 K": [0.0015, 0.015, 0.15, 1.4], "900 K": [0.00084, 0.0084, 0.084, 0.8]}, "conductivity_over_relaxation_time_by_axis_1e18_per_ohm_m_s": {"best conducting": {"300 K": [0.0052, 0.052, 0.52, 4.6], "600 K": [0.0022, 0.022, 0.22, 2.0], "900 K": [0.0012, 0.012, 0.12, 1.1]}, "second": {"300 K": [0.0045, 0.045, 0.44, 3.8], "600 K": [0.0019, 0.019, 0.18, 1.7], "900 K": [0.001, 0.01, 0.1, 0.95]}, "third": {"300 K": [0.00062, 0.0062, 0.061, 0.6], "600 K": [0.00044, 0.0044, 0.044, 0.43], "900 K": [0.00031, 0.0031, 0.03, 0.3]}}, "fermi_level_above_the_conduction_band_bottom_eV": {"300 K": [-0.17, -0.11, -0.05, 0.02], "600 K": [-0.41, -0.3, -0.18, -0.05], "900 K": [-0.68, -0.5, -0.33, -0.14]}, "conductivity_mass_in_electron_masses": {"300 K": [8.2, 8.2, 8.3, 9.4], "600 K": [19, 19, 19, 20], "900 K": [33, 33, 34, 35]}, "seebeck_mass_in_electron_masses": {"300 K": [8.0, 8.0, 8.0, 7.7], "600 K": [7.2, 7.2, 7.2, 7.0], "900 K": [6.4, 6.4, 6.4, 6.2]}, "highest_power_factor_over_relaxation_time_1e10_W_per_m_K2_s": {"300 K": 9.2, "600 K": 8.2, "900 K": 6.2}, "doping_at_that_power_factor_per_cm3": {"300 K": 9e+20, "600 K": 1e+21, "900 K": 1e+21}, "seebeck_coefficient_at_that_power_factor_microvolt_per_K": {"300 K": -181, "600 K": -245, "900 K": -280}, "gap_of_these_bands_eV": 2.1}, "structure": {"cell": {"a": 8.079, "b": 6.165, "c": 5.184, "beta": 116.81}, "sites": [["Ag", "2a", 0, 0, 0], ["V", "2d", 0, 0.5, 0.5], ["F", "4i", 0.271, 0, 0.4714], ["F", "8j", 0.0702, 0.2954, 0.7736]], "relaxed_in": "r²SCAN", "starting_structure": "a calculated one, made by putting other elements into a structure from the Materials Project or the Crystallography Open Database and relaxing it with the learned potential PET-OMat"}, "ground_state": {"method": "r²SCAN", "program": "dft", "energy_above_hull_meV_per_atom": 9, "magnetic_order": "none"}, "notes_on_the_results": {"notes": ["The electrons are so heavy that they may hop rather than move in bands, which the calculation assumes.", "The bands are r²SCAN's, corrected by a fit to HSE06's own levels at 62 k-points. Near the edges the fit misses a point that is left out of it by about 3 meV, on average.", "The bands have a gap of 2.10 eV, against a gap of 1.04 eV in r²SCAN with spin–orbit coupling.", "Within 0.3 eV of their bottom, the conduction bands have minima at the zone-boundary point k = (1, 0, −0.5) (one valley), at the zone-boundary point k = (0, 0, 0.5) (one valley, 0.08 eV higher), at the zone-boundary point k = (0, 0, 0.5) (one valley, 0.14 eV higher) and at the zone-boundary point k = (0.5, 0.5, 0) (one valley, 0.20 eV higher). Here k is in the reciprocal axes of the conventional cell. Valleys with a barrier of under 15 meV between them count as one.", "The highest power factor is sought among the dopings of 10¹⁷ to 10²¹ per cm³ that give the coefficient the carriers' own sign, and leave the Fermi level within 0.5 eV of the gap. At 600 and 900 K it is still rising at one of those limits.", "The remaining notes are on the crystal's structure and ground state.", "The crystal's relaxation moved far from the starting structure.", "The crystal lies 9 meV per atom above another structure of this formula, one from Alexandria in space group R-3."]}, "run_times": {"this_property": ["r²SCAN+SOC single point with band energies, 3 runs (8 atoms, 80 k-points): from 8 s (bands at 14 k-points) to 15 s (bands at 100 k-points) on 16 vCPUs, summing to 35 s.", "Gaussian-process model of a hybrid's correction to the bands, 3 runs: 1 to 2 s each on 4 vCPUs (AMD EPYC), summing to 5 s.", "HSE06+SOC single point with band energies, 2 runs (8 atoms, 36 k-points, light settings): 60 s (bands at 20 k-points) and 70 s (bands at 28 k-points) on 16 vCPUs (AMD EPYC).", "BoltzTraP2, band interpolation and Boltzmann transport (8 atoms, 7 bands, 231 irreducible k-points): 5 s on 4 vCPUs (AMD EPYC).", "BoltzTraP2, band interpolation and search for valleys (8 atoms, 7 bands, 231 irreducible k-points): 3 s on 4 vCPUs (AMD EPYC).", "Together these used 45 vCPU-minutes."]}}